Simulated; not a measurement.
{"series": "The ions of RuCpMe(CO)ₙ, in the gas", "what_changes": "the number of CO ligands, n", "about": "These values are gathered from the members' own records, and the series may have further members that aren't given here. A pair of members is compared in the methods that have both. The methods disagree on it if two put it in opposite orders, each by more than any stated margin, and it's otherwise too close to tell if one is within that margin. Signs are counted likewise. A percentage is null where the mean size is within the margin. Agreement between methods doesn't show that they're right.", "quantities": [{"quantity": "the vertical ionisation energy, in eV", "methods_and_checks": ["Single points in PySCF, in a triple-zeta basis with diffuse functions (quadruple zeta for CCSD(T)), on ωB97X-D3(BJ) structures, with a shared spin–orbit shift and, unless the value is vertical, zero-point energy. A member may never have been made. The check that follows covers only the members that are marked as within it. On 24 measured vertical ionisation energies of transition metals' compounds (d⁰ and d¹⁰ halides and oxides, metallocenes and two carbonyls), ωB97M-V is off by a mean of 0.22 eV (2.3%), which passes the limit of 5% that was set beforehand, as do its trends."], "members": [{"member": "RuCpMe", "ωB97M-V": 7.18, "PBE0-D3(BJ)": 7.09, "r²SCAN-D4": 7.03, "B2GP-PLYP-D3(BJ)": 7.23, "CCSD(T)": 7.3}, {"member": "RuCpMe(CO)", "ωB97M-V": 7.63, "PBE0-D3(BJ)": 7.56, "r²SCAN-D4": 7.56, "B2GP-PLYP-D3(BJ)": 7.72}, {"member": "RuCpMe(CO)2", "note": "In B2GP-PLYP-D3(BJ), RuCpMe(CO)2⁺ at the neutral's structure slid away from the electronic state that it started in.", "ωB97M-V": 8.21, "PBE0-D3(BJ)": 8.16, "r²SCAN-D4": 8.11, "B2GP-PLYP-D3(BJ)": 8.44}], "agreement": {"margin": 0.05, "all methods": {"on_each_member's_sign": {"agree": 3, "disagree": 0}, "on_each_pair's_order": {"agree": 3, "disagree": 0}}, "PBE0-D3(BJ) against ωB97M-V": {"on_each_member's_sign": {"agree": 3, "disagree": 0}, "on_each_pair's_order": {"agree": 3, "disagree": 0}, "mean_difference": -0.07, "mean_absolute_difference_as_percent_of_the_mean_size": 0.9, "mean_absolute_difference_in_changes_between_members_as_percent_of_their_mean_size": 3.9}, "r²SCAN-D4 against ωB97M-V": {"on_each_member's_sign": {"agree": 3, "disagree": 0}, "on_each_pair's_order": {"agree": 3, "disagree": 0}, "mean_difference": -0.107, "mean_absolute_difference_as_percent_of_the_mean_size": 1.4, "mean_absolute_difference_in_changes_between_members_as_percent_of_their_mean_size": 7.8}, "B2GP-PLYP-D3(BJ) against ωB97M-V": {"on_each_member's_sign": {"agree": 3, "disagree": 0}, "on_each_pair's_order": {"agree": 3, "disagree": 0}, "mean_difference": 0.123, "mean_absolute_difference_as_percent_of_the_mean_size": 1.6, "mean_absolute_difference_in_changes_between_members_as_percent_of_their_mean_size": 17.5}}}, {"quantity": "the adiabatic ionisation energy, in eV", "methods_and_checks": ["Single points in PySCF, in a triple-zeta basis with diffuse functions (quadruple zeta for CCSD(T)), on ωB97X-D3(BJ) structures, with a shared spin–orbit shift and, unless the value is vertical, zero-point energy. A member may never have been made. Each ion has the lowest form that any start reached. Other isomers weren't searched for, and may lie lower. The check that follows covers only the members that are marked as within it. On 23 measured adiabatic ionisation energies of transition metals' compounds (small oxides, carbonyls, Cp compounds and three monofluorides), ωB97M-V is off by a mean of 0.22 eV (2.9%), which passes the limit of 5% that was set beforehand, as do its trends."], "members": [{"member": "RuCpMe", "ωB97M-V": 6.9, "PBE0-D3(BJ)": 6.83, "r²SCAN-D4": 6.75, "B2GP-PLYP-D3(BJ)": 6.94, "CCSD(T)": 7.01}, {"member": "RuCpMe(CO)", "ωB97M-V": 7.19, "PBE0-D3(BJ)": 7.17, "r²SCAN-D4": 7.19, "B2GP-PLYP-D3(BJ)": 7.29}, {"member": "RuCpMe(CO)2", "ωB97M-V": 7.7, "PBE0-D3(BJ)": 7.76, "r²SCAN-D4": 7.81, "B2GP-PLYP-D3(BJ)": 7.91}], "agreement": {"margin": 0.05, "all methods": {"on_each_member's_sign": {"agree": 3, "disagree": 0}, "on_each_pair's_order": {"agree": 3, "disagree": 0}}, "PBE0-D3(BJ) against ωB97M-V": {"on_each_member's_sign": {"agree": 3, "disagree": 0}, "on_each_pair's_order": {"agree": 3, "disagree": 0}, "mean_difference": -0.01, "mean_absolute_difference_as_percent_of_the_mean_size": 0.7, "mean_absolute_difference_in_changes_between_members_as_percent_of_their_mean_size": 16.2}, "r²SCAN-D4 against ωB97M-V": {"on_each_member's_sign": {"agree": 3, "disagree": 0}, "on_each_pair's_order": {"agree": 3, "disagree": 0}, "mean_difference": -0.0133, "mean_absolute_difference_as_percent_of_the_mean_size": 1.2, "mean_absolute_difference_in_changes_between_members_as_percent_of_their_mean_size": 32.5}, "B2GP-PLYP-D3(BJ) against ωB97M-V": {"on_each_member's_sign": {"agree": 3, "disagree": 0}, "on_each_pair's_order": {"agree": 3, "disagree": 0}, "mean_difference": 0.117, "mean_absolute_difference_as_percent_of_the_mean_size": 1.6, "mean_absolute_difference_in_changes_between_members_as_percent_of_their_mean_size": 21.2}}}, {"quantity": "the adiabatic electron affinity, in eV", "methods_and_checks": ["Single points in PySCF, in a triple-zeta basis with diffuse functions (quadruple zeta for CCSD(T)), on ωB97X-D3(BJ) structures, with a shared spin–orbit shift and, unless the value is vertical, zero-point energy. A member may never have been made. Each ion has the lowest form that any start reached. Other isomers weren't searched for, and may lie lower. The check that follows covers only the members that are marked as within it. On 36 measured adiabatic electron affinities of transition metals' compounds (mostly oxides and carbonyls, with only two halides), ωB97M-V is off by a mean of 0.20 eV (9.8%), which passes the limit of 12% that was set beforehand, as do its trends."], "members": [{"member": "RuCpMe", "note": "The quartet of RuCpMe⁻ lies too close to its doublet to be sure of its spin. In the reference determinant of B2GP-PLYP-D3(BJ), RuCpMe⁻ is a mixture of spins (⟨S²⟩ is 0.97, against 0.75 for a pure doublet), which makes B2GP-PLYP-D3(BJ) less sure. Its own record has more doubts."}, {"member": "RuCpMe(CO)", "ωB97M-V": 1.31, "PBE0-D3(BJ)": 1.33, "r²SCAN-D4": 1.41, "B2GP-PLYP-D3(BJ)": 1.39}, {"member": "RuCpMe(CO)2", "ωB97M-V": 0.07, "PBE0-D3(BJ)": 0.18, "B2GP-PLYP-D3(BJ)": 0.1}]}, {"quantity": "the peak of the total cross section for ionisation by electrons, in Å²", "methods_and_checks": ["The binary-encounter-Bethe (BEB) model, on PySCF's Hartree–Fock orbitals with its threshold moved to DFT's ionisation energy, or on G₀W₀'s levels from ωB97X-D3(BJ). Both have core potentials beyond Ne. On 1 measured peak cross section of a transition metal's compound, BEB on Hartree–Fock's levels is off by 0.30 Å² (2.0%), but that is too few to judge."], "members": [{"member": "RuCpMe", "BEB on Hartree–Fock's levels": 20.0, "BEB on G₀W₀'s levels": 23.6}, {"member": "RuCpMe(CO)", "BEB on Hartree–Fock's levels": 21.7, "BEB on G₀W₀'s levels": 25.4}, {"member": "RuCpMe(CO)2", "BEB on Hartree–Fock's levels": 23.2, "BEB on G₀W₀'s levels": 27.4}], "agreement": {"BEB on G₀W₀'s levels against BEB on Hartree–Fock's levels": {"on_each_member's_sign": {"agree": 3, "disagree": 0}, "on_each_pair's_order": {"agree": 3, "disagree": 0}, "mean_difference": 3.83, "mean_absolute_difference_as_percent_of_the_mean_size": 17.7, "mean_absolute_difference_in_changes_between_members_as_percent_of_their_mean_size": 18.7}}}, {"quantity": "the mean static electronic polarisability, in Å³", "methods_and_checks": ["ωB97M-V without its VV10 term, in PySCF, with all electrons in x2c-TZVPPall and diffuse functions. The polarisability is the electronic part alone, from the dipole in small static fields. The check that follows covers only the members that are marked as within it. On 16 measured polarisabilities (of hydrides, halides, three metallocenes and OsO4), ωB97M-V is off by a mean of 0.31 Å³ (3.6%), which passes the limit of 6% that was set beforehand, as do its trends."], "members": [{"member": "RuCpMe", "ωB97M-V": 15.0}, {"member": "RuCpMe(CO)", "ωB97M-V": 17.4}, {"member": "RuCpMe(CO)2", "ωB97M-V": 19.0}]}]}